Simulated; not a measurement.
{"formula": "Bi3B6O14", "space_group": "P1", "property": "refractive index and optical absorption", "method": {"name": "r²SCAN by independent particles, moved to HSE06's gap, without excitons, local fields, phonons or spin–orbit coupling", "program": "dft", "known_error": "We have no test on magnets, and in our tests on 54 other crystals with direct gaps over 1.2 eV, it missed the refractive index measured below the gap by 3% on average."}, "notes": ["The onsets share the error of HSE06's gap. We have no test on such magnets, and in our tests on 44 magnetic insulators of 3d metals HSE06 missed the measured gap by 0.7 eV on average.", "Coordinates of k are in the reciprocal axes of the conventional cell.", "The remaining notes are on the crystal's structure and ground state.", "r²SCAN can choose the wrong magnetic order, or give one to a crystal that really has none."], "caution": "Some of these results are doubtful; see the notes after them.", "structure": {"cell": {"a": 6.614, "b": 6.581, "c": 6.58, "alpha": 58.82, "beta": 88.78, "gamma": 87.28}, "sites": [["Bi", "1a", 0, 0, 0], ["Bi", "1a", 0.3073, 0.6042, 0.5942], ["Bi", "1a", 0.5993, 0.3795, 0.1599], ["B", "1a", 0.1477, 0.4408, 0.1757], ["B", "1a", 0.3314, 0.1593, 0.5827], ["B", "1a", 0.4864, 0.0123, 0.987], ["B", "1a", 0.6406, 0.9018, 0.7023], ["B", "1a", 0.8866, 0.6255, 0.6533], ["B", "1a", 0.9901, 0.0493, 0.5062], ["O", "1a", -0.0044, 0.6275, 0.1122], ["O", "1a", 0.1491, 1.0288, 0.6691], ["O", "1a", 0.2896, 0.3986, 0.3735], ["O", "1a", 0.2972, 0.4682, 0.9904], ["O", "1a", 0.3136, 0.9242, 0.1459], ["O", "1a", 0.413, 0.2131, 0.7518], ["O", "1a", 0.4764, 0.0207, 0.5255], ["O", "1a", 0.5781, 0.8329, 0.9397], ["O", "1a", 0.6453, 0.0937, 0.0792], ["O", "1a", 0.6974, 0.6591, 0.7243], ["O", "1a", 0.8062, 0.0605, 0.6219], ["O", "1a", 0.9931, 0.8257, 0.4954], ["O", "1a", 0.9945, 0.4231, 0.7171], ["O", "1a", 1.0236, 0.2306, 0.2608]], "relaxed_in": "r²SCAN", "starting_structure": "a calculated one from the Materials Project"}, "values": {"refractive_index_at_long_wavelengths": 2.53, "electronic_permittivity": 6.39, "refractive_index_at_589_nm": 1.58, "refractive_index_at_589_nm_by_polarisation": {"at 42° from b": 1.17, "at 40° from a": 1.62, "at 9° from c": 1.93}, "birefringence_at_long_wavelengths": 0.678, "birefringence_at_589_nm": 0.753, "abbe_number": null, "onset_of_direct_absorption_at_1_per_μm_eV": 1.07, "onset_above_band_gap_eV": 0.29, "onset_of_direct_absorption_at_10_per_μm_eV": 1.09, "direct_absorption_at_589_nm_per_μm": 10, "efficiency_of_an_ideal_solar_cell_0.5_μm_thick_by_direct_absorption_percent": 20.6}, "ground_state": {"method": "r²SCAN", "program": "dft", "energy_above_hull_meV_per_atom": 76, "magnetic_order": "ferromagnetic", "kind_of_order_is_decided_in_this_method": false}, "notes_on_the_results": {"notes": ["Every transition is moved up by 0.66 eV, which makes the least direct gap 1.07 eV, as in HSE06. The band gap in HSE06 is 0.79 eV, and without phonons nothing is absorbed between the two.", "The transition across r²SCAN's least direct gap, at a point near k = (0.42, 0.05, 0.33), is weak: its Kane energy 2|p|²/m is 0.16 eV, as a mean over polarisations. No transition at that point up to 3.0 eV higher has a mean Kane energy of 1 eV. But absorption is strong just above that gap, so the transition across the least direct gap doesn't describe the edge.", "The polarisations' onsets lie close together: their spread, from where one reaches 1 per μm to where all do, is 0.01 eV.", "Up to 8 eV, the mean ε₂, smoothed by 0.1 eV, has a peak of 7.6 at 1.2 eV.", "Light of 589 nm lies above the direct gap, so the index there is the real part of a complex one, which we haven't tested and which can change fast with the wavelength. The mean index doesn't rise from 656 nm to 486, where it is 1.76 and 1.74, so it has no Abbe number.", "Sunlight (AM1.5G) offers 55.2 mA/cm² above the band gap of 0.79 eV, of which a film 500 nm thick on a mirror, with no reflection at its front, absorbs 44.8 by direct transitions. With only the radiative loss of a perfect absorber with that gap, a film's efficiency would be 20.6%. That is as uncertain as the absorption near the edge.", "The shift exceeds the gap that it corrects, so the strength of the absorption near the edge is uncertain. Where that absorption is strong, the index is uncertain too, even at long wavelengths. In a magnet one shift for all transitions is crude, and those within an ion's own shell, which colour many such crystals, are missing. If p, d or f levels of Bi form a band edge, spin–orbit coupling mixes them, which can brighten a weak or forbidden transition, though not one that parity forbids.", "The remaining notes are on the crystal's structure and ground state.", "The crystal's relaxation moved far from the starting structure.", "Another structure of this formula, one from the Materials Project in space group P1 too but with its atoms arranged differently, lies 7 meV per atom below the crystal.", "The magnetic order is undecided, since the lowest states are too close to rank with confidence.", "In r²SCAN, a gap as narrow as this crystal's is often half the real one, or less.", "By the formula's charges, its Bi has a partly filled s shell, so in the real crystal those ions may split into two valences, and have no moments. In our tests the lowest forms of BaBiO₃, SrBiO₃ and BiO₂ had two Bi sites and no moments."]}, "run_times": {"this_property": ["HSE06 single point with band energies (23 atoms, 48 k-points, bands at 9 k-points, spin-polarised): 1.7 min on 16 vCPUs (AMD EPYC).", "r²SCAN single point with independent-particle optics (23 atoms, 180 k-points, 90-point k-mesh for the optics, 133 bands, k·p interpolation between the k-points, spin-polarised): 83 s on 16 vCPUs (AMD EPYC).", "r²SCAN single point with independent-particle optics (23 atoms, 180 k-points, 1 k-point for the optics, 27 empty bands, spin-polarised): 94 s on 16 vCPUs (AMD EPYC).", "Together these used 74 vCPU-minutes."]}}